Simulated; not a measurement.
{"title": "CH₃Cl breaking its C–Cl bond, on bare InAs(110)", "sort": "an etchant's dissociation", "process": "chemical etching, by neutral molecules or atoms in a vacuum, with no ions, light or solvent", "equation": "the surface + CH₃Cl(g) → CH₃ (on 1 As) + Cl (on 1 In)", "notation": "A star marks an atom that is bound to the rest of the solid, a dot a dangling bond, and (g) one molecule or atom in the gas.", "surface": "bare InAs(110).", "molecules": ["CH₃Cl, chloromethane"], "series": [{"series": "A molecule breaks one of its bonds on a bare surface (the surface: bare InAs(110))", "what_changes": "the etchant", "here": "CH₃Cl"}, {"series": "A molecule breaks one of its bonds on a bare surface (the etchant: CH₃Cl)", "what_changes": "the surface and its site", "here": "bare InAs(110)"}], "method": {"slab": "The slab was cut from the bulk crystal, with 5 atomic layers and a bare, relaxed back. The lowest 2 are held. For this record DFT relaxed all but the 24 held atoms of the slab's 60 (In₃₀As₃₀), in a periodic cell of 12.90 by 12.16 Å at 90° (1.57 nm²) that is 25 Å high. The cell's sides and the held atoms' places were set beforehand, with our DFT code, another plane-wave PAW code.", "dft": "Plane-wave PAW DFT in VASP 6.6.1, with a cutoff of 500 eV, a 2×2 mesh of k-points shifted from Γ by 0.5 and 0.5 of a step, Gaussian smearing of 0.01 eV and a dipole correction. Each gas is one molecule in a box, at the same cutoff. The PAW datasets are VASP's As_GW, As_d, C_GW_new, Cl_h, H_GW and In_d, whose projectors are applied in real space on slabs. Of an element's two, the one with the d shell as valence is for its atoms in the bonds that the search named, those that leave, those bound to N, O or F before the step, and a gas's. Structures were converged on r²SCAN+rVV10's own forces, to 0.03 eV/Å unless a doubt says otherwise, by our optimiser, in which a learned potential only chooses the next point. Each energy is then a single point from a fresh start, with its total moment held at a whole number. Where a closed shell on a slab had orbitals that polarise easily, or a narrow gap, a start with opposed moments was tried too, and a triplet if that won, if the gap was narrow or, in r²SCAN+rVV10, if one atom had filled and empty levels close together. A molecule with a small gap was tried at other total moments. Other methods began from r²SCAN+rVV10's moments, and on a slab kept an open shell's total. The lowest state is given, and that search can miss a lower one. The values in HSE06-D3(BJ), rev-vdW-DF2 and RPBE are such single points on r²SCAN+rVV10's structures, and not those methods' own minima or saddles. RPBE has no dispersion term, so can put a state that dispersion binds, as it does a large adsorbed molecule, far too high. Short launches in RPBE start each run, seed its spins, and print the charges of r²SCAN+rVV10's orbitals, which they then hold still. Their energies and forces, of which VASP can warn, aren't used. HSE06's exact exchange is on VASP's coarser grid (PRECFOCK = Fast), which by an estimate puts about 1% of such cases off by 0.02 to 0.05 eV, or over 10% of a small value.", "search": "Paths were searched with the potential PET-MAD (PET-MAD-S 1.6, learned from r²SCAN without spin), with D3(BJ) added. From 3 choices of reacting atoms it relaxed 137 poses with the bonds half made, tried to climb from 19 of them to saddles, and drove the bonds from 10 other starts, and found 28 paths, repeats included. The choices were of these sorts: with only Cl drawn to In; with Cl drawn to In and C to As; with Cl drawn to In and C to In. 5 of the lowest paths were then tried in DFT. The record gives one that runs downhill from the gas if there is one, and otherwise the lowest, preferring those without side reactions. Each saddle has a negative curvature in DFT, and was followed down on both sides. A lower path, or another reaction altogether, may exist. Any barrier between the gas and the path's start wasn't searched for in DFT. Beside those counts, a second search from 39 new starts, with another learned potential, offered DFT two further paths. The path that is given came from it. The lowest product was sought from poses of the whole gas, and then by 201 relaxations in another learned potential, with the fragments set down at random sites or as in like cases' products. DFT relaxed 3 of the forms that those searches gave. The times that are listed leave out those searches' runs on the potentials.", "zero_point_terms": "They are harmonic, from the vibrations of 9 atoms at and around the reacting bonds, with all the others held. DFT's are from central differences of 0.03 Å, which soften the turning of an X–H, so that a free H₂'s or HF's reads up to about 200i cm⁻¹. "}, "known_errors": ["This sort of step hasn't been checked against measurements. Where 17 saddles from the same search were set against experiments, mostly for small molecules on silicon and metals, r²SCAN+rVV10's energy from the gas was off by 0.38 eV on average (70% of their mean size), and too low in 16. These checks, and any counts of repeated searches, are from calculations in our DFT code, another code. The quickest 26 of 28 steps that were searched afresh in both codes had the same sort of outcome, though in one a search found only a part of the path. Their r²SCAN+rVV10 barriers and other energies differed by a mean 0.018 eV (under 2%), and by at most 0.05 eV but for two reaction energies (0.13 and 0.28 eV), whose searches probably found different products. The other 2 weren't compared.", "In a random 44 steps with a whole barrier, a harder search from another seed moved that by a mean 0.04 eV (3%), and lowered no highest saddle by over 0.05 eV, but in two it found only a barrier 0.3 or 0.5 eV (5 or 48%) higher. Of eight with a partial or stray path, it lowered one by 1.05 eV (75% of those barriers' mean). Of 11 with no barrier, it gave a saddle in one. ", "Energies are electronic ones, extrapolated to no smearing, with no zero-point, thermal or entropy terms and no spin–orbit coupling. They hold for this slab and coverage, and the slab's size wasn't varied for this case.", "The usual search tries only some starts, at nearby pairs of sites, so for a dissociation it can miss a much easier route, such as an attack from another side or by a farther atom."], "reacting_bonds": {"mechanism_searched": "One C–Cl bond parts. The halves were drawn towards open atoms of the surface, but are free to end anywhere, or to part further.", "site_and_mechanism": "with only Cl drawn to In", "bonds_to_break": ["Cl65–C61"], "pairs_that_the_search_drew_together": ["In49–Cl65"]}, "outcome": "One saddle was found on the path. The lowest product found with no other bond of the gas parted is another form of CH₃ (on 1 As) + Cl (on 1 In).", "values": [{"quantity": "barrier", "definition": "The energy of the saddle less that of the adsorbed complex. The path itself starts 0.06 eV above the latter, and no barrier between those two was calculated.", "eV": {"r²SCAN+rVV10": 0.54, "HSE06-D3(BJ)": 0.68, "rev-vdW-DF2": 0.53, "RPBE": 0.71}, "agreement": "The slab's 3 methods with dispersion span 0.15 eV, or 28% of r²SCAN+rVV10's value.", "zero_point_term_to_add_eV": {"r²SCAN+rVV10": -0.04}}, {"quantity": "saddle's energy from the gas", "definition": "The energy of the saddle less that of the reactants apart. It's negative where the saddle lies below the gas's level.", "eV": {"r²SCAN+rVV10": 0.0, "HSE06-D3(BJ)": 0.09, "rev-vdW-DF2": 0.06, "RPBE": 0.74}, "agreement": "The slab's 3 methods with dispersion span 0.09 eV.", "zero_point_term_to_add_eV": {"r²SCAN+rVV10": -0.01}}, {"quantity": "reverse barrier", "definition": "The energy of the saddle less that of the path's end.", "eV": {"r²SCAN+rVV10": 1.47, "HSE06-D3(BJ)": 1.61, "rev-vdW-DF2": 1.37, "RPBE": 1.5}, "agreement": "The slab's 3 methods with dispersion span 0.24 eV, or 16% of r²SCAN+rVV10's value.", "zero_point_term_to_add_eV": {"r²SCAN+rVV10": -0.01}}, {"quantity": "adsorption energy", "definition": "The energy of the adsorbed complex less that of the reactants apart. It's negative where the gas binds, before it reacts. Only places near the reacting sites were searched.", "eV": {"r²SCAN+rVV10": -0.54, "HSE06-D3(BJ)": -0.58, "rev-vdW-DF2": -0.47, "RPBE": 0.03}, "agreement": "The slab's 3 methods with dispersion agree on the sign, and span 0.11 eV, or 20% of r²SCAN+rVV10's value.", "zero_point_term_to_add_eV": {"r²SCAN+rVV10": 0.03}}, {"quantity": "reaction energy", "definition": "The energy of the path's end less that of the reactants apart. It's negative where the step releases energy. The product is the minimum in which this path ends, and may not be the lowest.", "eV": {"r²SCAN+rVV10": -1.47, "HSE06-D3(BJ)": -1.51, "rev-vdW-DF2": -1.31, "RPBE": -0.76}, "agreement": "The slab's 3 methods with dispersion agree on the sign, and span 0.20 eV, or 14% of r²SCAN+rVV10's value. RPBE, without dispersion, has the same sign as r²SCAN+rVV10.", "zero_point_term_to_add_eV": {"r²SCAN+rVV10": 0.0}}, {"quantity": "reaction energy to the lowest product found", "definition": "The energy of the same bond's splitting, to the lowest product of a separate search over sites and conformers, which a learned potential proposed and DFT relaxed. No path to that product was calculated. This case's series take this value. In it C61 is bonded to H64, H62, H63 and As55; Cl65 is bonded to In49.", "eV": {"r²SCAN+rVV10": -1.66, "HSE06-D3(BJ)": -1.73, "rev-vdW-DF2": -1.48, "RPBE": -0.98}, "agreement": "The slab's 3 methods with dispersion agree on the sign, and span 0.25 eV, or 15% of r²SCAN+rVV10's value. RPBE, without dispersion, has the same sign as r²SCAN+rVV10."}], "rate_constants": {"about": "log₁₀ of rates in s⁻¹ over one saddle at one site, by harmonic transition-state theory. Each takes its method's energies, and r²SCAN+rVV10's quantum vibrations of the atoms that the zero-point terms cover, with those under 50 cm⁻¹ raised to that. The spread is that of the methods with dispersion. It isn't the whole error, since tunnelling, other paths, anharmonic motion and the other atoms' entropy are left out. None is given where a barrier is too low for the theory, or from a molecule that the method binds by under 3kT. They haven't been checked against measurements, and aren't rates of growth or etching.", "tables": [{"of": "From the gas over the saddle. It's for a free site and an ideal gas at 1 Torr, and holds while adsorbed molecules mostly desorb again. None is given where they would mostly fill the site.", "rates": [{"celsius": 25, "log10_per_second": {"r²SCAN+rVV10": 1.5, "HSE06-D3(BJ)": -0.1, "rev-vdW-DF2": 0.4, "RPBE": -11.0}, "spread_in_decades": 1.6}, {"celsius": 250, "log10_per_second": {"r²SCAN+rVV10": 1.8, "HSE06-D3(BJ)": 0.8, "rev-vdW-DF2": 1.1, "RPBE": -5.3}, "spread_in_decades": 1.0}, {"celsius": 600, "log10_per_second": {"r²SCAN+rVV10": 2.1, "HSE06-D3(BJ)": 1.6, "rev-vdW-DF2": 1.8, "RPBE": -2.1}, "spread_in_decades": 0.5}]}, {"of": "From the adsorbed complex over the saddle. The molecule can desorb instead, so this doesn't rank gases by how readily they react.", "rates": [{"celsius": 25, "log10_per_second": {"r²SCAN+rVV10": 3.0, "HSE06-D3(BJ)": 0.7, "rev-vdW-DF2": 3.1, "RPBE": null}, "spread_in_decades": 2.4}, {"celsius": 250, "log10_per_second": {"r²SCAN+rVV10": 6.7, "HSE06-D3(BJ)": 5.4, "rev-vdW-DF2": 6.8, "RPBE": null}, "spread_in_decades": 1.4}, {"celsius": 600, "log10_per_second": {"r²SCAN+rVV10": 8.7, "HSE06-D3(BJ)": 8.0, "rev-vdW-DF2": 8.8, "RPBE": null}, "spread_in_decades": 0.8}]}, {"of": "Backwards from the path's end over the saddle. ", "rates": [{"celsius": 25, "log10_per_second": {"r²SCAN+rVV10": -12.7, "HSE06-D3(BJ)": -15.0, "rev-vdW-DF2": -11.0, "RPBE": -13.1}, "spread_in_decades": 4.0}, {"celsius": 250, "log10_per_second": {"r²SCAN+rVV10": -1.9, "HSE06-D3(BJ)": -3.3, "rev-vdW-DF2": -1.0, "RPBE": -2.2}, "spread_in_decades": 2.3}, {"celsius": 600, "log10_per_second": {"r²SCAN+rVV10": 3.8, "HSE06-D3(BJ)": 3.0, "rev-vdW-DF2": 4.3, "RPBE": 3.6}, "spread_in_decades": 1.3}]}]}, "states": {"about": "All of these are r²SCAN+rVV10's, unless a key names another method. An atom's number is its place in the cell, and a bonded neighbour is any atom within about 1.3 times the sum of the covalent radii, which at a saddle can be a mere contact. Energies count from the surface before the step, with any arriving gas far away. An imaginary wavenumber is from DFT's curvature along a direction that the optimiser's model gave, so its size is roughly a lower limit. Stiff vibrations are the harmonic ones above 1300 cm⁻¹, of the atoms around the reacting bonds alone. A slab's gap and edges are those of the whole thin slab at its k-points, surface states and underside included, so they aren't the material's own. Those points omit Γ, so they can overstate even the slab's gap, and serve only to compare states. Where a molecule has no bound empty level, its LUMO is a state of its box. The dipole is the whole cell's, and is positive where its positive end is on top. Bader's charges are from VASP's smooth valence density, in basins that critic2 found, and in tests lay up to 0.23 e from those of our DFT code (about 6% of Si's, and 10% of H's). ", "in_order": [{"state": "the surface before the step", "is": "a minimum", "bonded_neighbours_Å": {"In49": "As43 2.60, As55 2.61, As59 2.61"}, "bader_charges_e": {"In49": 0.72}, "gap_eV": {"r²SCAN+rVV10": 1.68, "HSE06-D3(BJ)": 1.99}, "band_edges_from_the_vacuum_eV": {"r²SCAN+rVV10": {"highest_filled": -5.4, "lowest_empty": -3.72}, "HSE06-D3(BJ)": {"highest_filled": -5.54, "lowest_empty": -3.55}}, "dipole_e_Å": 0.0}, {"state": "the arriving gas", "is": "a molecule of CH₃Cl", "lengths_Å": {"Cl65–C61": 1.78}, "stiff_vibrations_per_cm": [1367, 1470, 1471, 3061, 3165, 3166], "bonded_neighbours_Å": {"C61": "H62 1.09, H63 1.09, H64 1.09, Cl65 1.78", "Cl65": "C61 1.78"}, "bader_charges_e": {"C61": 0.17, "Cl65": -0.28}, "homo_lumo_gap_eV": {"r²SCAN+rVV10": 7.01, "HSE06-D3(BJ)": 7.53}}, {"state": "the adsorbed complex", "is": "a minimum off the path, the lowest that was found with the gas whole, which may lie at another site", "energy_eV": -0.54, "lengths_Å": {"Cl65–C61": 1.8, "Cl65–In49": 2.87, "H62–As56": 3.04}, "stiff_vibrations_per_cm": [1358, 1448, 1459, 3046, 3157, 3176], "bonded_neighbours_Å": {"In49": "As43 2.62, As59 2.62, As55 2.62, Cl65 2.87", "As56": "In52 2.61, In50 2.61, In39 2.66", "C61": "H64 1.09, H63 1.09, H62 1.09, Cl65 1.80", "H62": "C61 1.09", "Cl65": "C61 1.80, In49 2.87"}, "bader_charges_e": {"In49": 0.8, "As56": -0.69, "C61": 0.11, "H62": 0.0, "Cl65": -0.3, "sum over the atoms from the gas": 0.01}, "gap_eV": {"r²SCAN+rVV10": 1.69, "HSE06-D3(BJ)": 2.0}, "dipole_e_Å": 0.33}, {"state": "the path's start", "is": "a minimum", "energy_eV": -0.49, "lengths_Å": {"Cl65–C61": 1.8, "In49–Cl65": 2.85}}, {"state": "the saddle", "is": "a saddle", "energy_eV": 0.0, "lengths_Å": {"Cl65–C61": 2.2, "In49–Cl65": 2.59}, "imaginary_wavenumber_per_cm": 415, "stiff_vibrations_per_cm": [1355, 1382, 3103, 3306, 3308], "bonded_neighbours_Å": {"In49": "Cl65 2.59, As59 2.62, As55 2.64, As43 2.68", "C61": "H62 1.08, H63 1.08, H64 1.08, Cl65 2.20", "Cl65": "C61 2.20, In49 2.59"}, "bader_charges_e": {"In49": 0.88, "C61": -0.14, "Cl65": -0.48, "sum over the atoms from the gas": -0.21}, "gap_eV": {"r²SCAN+rVV10": 1.68, "HSE06-D3(BJ)": 2.01}, "dipole_e_Å": -0.02}, {"state": "the path's end", "is": "a minimum", "energy_eV": -1.47, "lengths_Å": {"Cl65–C61": 3.57, "In49–Cl65": 2.43}, "stiff_vibrations_per_cm": [1437, 1454, 3021, 3122, 3140], "bonded_neighbours_Å": {"In49": "Cl65 2.43, As59 2.64, As55 2.66, As43 2.67", "C61": "H64 1.09, H62 1.09, H63 1.09, As56 1.97", "Cl65": "In49 2.43"}, "bader_charges_e": {"In49": 0.96, "C61": -0.34, "Cl65": -0.67, "sum over the atoms from the gas": -0.81}, "gap_eV": {"r²SCAN+rVV10": 1.65, "HSE06-D3(BJ)": 1.99}, "dipole_e_Å": -0.19, "other_bonds_since_the_reactants": "As56–C61 formed"}]}, "structures": {"about": "Positions in Å of the reacting groups and the atoms that hold them, with the vacuum along +z. The minima and saddles are r²SCAN+rVV10's. The slab is periodic in its plane, so two bonded atoms may be printed a cell apart.", "the path's start": "As43 4.31 -1.53 12.74; In49 4.27 0.40 14.52; As55 6.45 1.71 15.15; As56 6.48 -4.41 15.10; As59 2.12 1.78 15.11; C61 4.88 -2.12 17.51; H62 4.49 -3.09 17.22; H63 5.82 -1.92 17.00; H64 4.99 -2.04 18.59; Cl65 3.68 -0.88 17.00", "the saddle": "As43 4.31 -1.48 12.82; In49 4.27 0.39 14.72; As55 6.47 1.78 15.15; As56 6.45 -4.55 14.99; As59 2.10 1.82 15.14; C61 5.41 -2.56 16.27; H62 4.58 -2.87 15.65; H63 6.19 -1.94 15.85; H64 5.56 -3.02 17.23; Cl65 4.23 -0.84 17.00", "the path's end": "As43 4.30 -1.46 12.78; In49 4.24 0.25 14.83; As55 6.42 1.73 15.19; As56 6.51 -4.70 14.74; As59 2.14 1.81 15.14; C61 6.73 -3.54 16.31; H62 5.89 -2.84 16.37; H63 7.67 -3.00 16.20; H64 6.76 -4.16 17.21; Cl65 3.97 -1.30 16.68"}, "run_times": ["search for the step's paths with the learned potential PET-MAD and D3(BJ) (65 atoms): 1,716 s on 16 vCPUs (AMD EPYC).", "starts for a second search with the learned potential PET-MAD and D3(BJ) (65 atoms): 177 s on 8 vCPUs (AMD EPYC).", "searches for saddles and their ends with a learned potential, and not DFT (65 atoms): 119 s on one shared H100.", "single points on a second search's paths with the learned potential PET-MAD and D3(BJ) (65 atoms): 32 s on 4 vCPUs (Intel Xeon).", "r²SCAN+rVV10 relaxation in VASP, with the learned potential PET-MAD choosing the steps, 6 runs (60 to 65 atoms): 636 to 1,089 s each on 32 vCPUs (AMD EPYC, Intel Xeon).", "r²SCAN+rVV10 single point in VASP, after a rough start in RPBE, 9 runs (60 to 65 atoms): 1,177 to 2,214 s each on 32 vCPUs (AMD EPYC, Intel Xeon).", "r²SCAN+rVV10 relaxation of a molecule in VASP, with the learned potential PET-MAD choosing the steps (5 atoms): 103 s on 8 vCPUs (AMD EPYC).", "r²SCAN+rVV10 single point of a molecule in VASP, after a rough start in RPBE (5 atoms): 135 s on 8 vCPUs (AMD EPYC).", "r²SCAN+rVV10 search for saddles and their ends in VASP, with the learned potential PET-MAD choosing the steps (65 atoms): 18,491 s on 32 vCPUs (AMD EPYC).", "rev-vdW-DF2 single point in VASP, after a rough start in RPBE, 5 runs (60 to 65 atoms): 792 to 1,142 s each on 32 vCPUs (AMD EPYC, Intel Xeon).", "RPBE single point in VASP, after a rough start in RPBE, 5 runs (60 to 65 atoms): 594 to 1,433 s each on 32 vCPUs (AMD EPYC, Intel Xeon).", "HSE06-D3(BJ) single point in VASP, after a rough start in RPBE, 5 runs (60 to 65 atoms): 6,167 to 17,639 s each on 32 vCPUs (AMD EPYC, Intel Xeon).", "rev-vdW-DF2 single point of a molecule in VASP, after a rough start in RPBE (5 atoms): 41 s on 8 vCPUs (AMD EPYC).", "RPBE single point of a molecule in VASP, after a rough start in RPBE (5 atoms): 19 s on 8 vCPUs (AMD EPYC).", "HSE06-D3(BJ) single point of a molecule in VASP, after a rough start in RPBE (5 atoms): 31 s on 8 vCPUs (AMD EPYC).", "r²SCAN+rVV10 force constants by finite differences in VASP, 4 runs (60 to 65 atoms): 5,836 to 12,909 s each on 32 vCPUs (AMD EPYC, Intel Xeon).", "r²SCAN+rVV10 force constants by finite differences in VASP (5 atoms): 600 s on 8 vCPUs (AMD EPYC)."]}